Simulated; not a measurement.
{"formula": "TaRh5Ga4", "space_group": "P4/mmm", "property": "orbital make-up of the electronic states", "method": {"name": "r²SCAN, with Löwdin's projections of the states", "program": "our DFT code", "known_error": "In our tests on 61 crystals, our DFT code and VASP agreed within 0.05 eV on a centre and 1 point on a share nine times in ten, but another choice of orbitals often changes a share by 10 to 60% of itself, and typically moves a centre by 0.1 eV, or by 0.3 for an early metal's d and 0.7 for a metal's p."}, "notes": ["Our DFT code projects the states on free atoms' orbitals, made orthogonal by Löwdin's method, and our own script averages over energy, so counts and shares are approximate.", "A shell's centre is the mean energy of the middle 80% of its filled states, over all its element's atoms, and its marks are the means around their 10% and 90% points. Its count includes its share of the bonds, so a formally empty shell has one too.", "Energies are from the Fermi level, and states are counted down to −12 eV, or −17 for Ta 5d, Ga 4s and Ga 4p. A shell may have gaps between its marks, so its centre is a mean and needn't be a level. Weight in a distant band can pull a mark far out, and the centre too.", "Densities of states are of both spins, and are converged to about 5%, except beside narrow peaks and in dips. Those at the Fermi level are averaged over about 0.1 eV, so beside a steep edge they take in its tail.", "The rest of the states lies in shells that aren't named, such as most elements' outer s, or in no orbital, as between the atoms. Most metals' empty p shells aren't projected on, so their neighbours' counts and shares take in part of that weight.", "These states are calculated without spin–orbit coupling, which would split Ta 5d."], "values": {"filled_shells": {"Ta 5d": {"electrons_per_atom": 3.8, "centre_eV": -2.62, "lower_mark_eV": -5.1, "upper_mark_eV": -0.4}, "Rh 4d": {"electrons_per_atom": 8.4, "centre_eV": -3.2, "lower_mark_eV": -5.6, "upper_mark_eV": -1.5}, "Ga 4s": {"electrons_per_atom": 1.0, "centre_eV": -8.25, "lower_mark_eV": -10.4, "upper_mark_eV": -4.6}, "Ga 4p": {"electrons_per_atom": 2.1, "centre_eV": -4.83, "lower_mark_eV": -8.8, "upper_mark_eV": -1.7}}, "states_at_the_fermi_level_per_eV_per_atom": 0.33, "mean_states_per_eV_per_atom_in_ranges_from_the_fermi_level": {"−1.5 to 0 eV": 0.4, "−0.3 to 0 eV": 0.29, "0 to 0.3 eV": 0.33, "0 to 1.5 eV": 0.5}, "shares_at_the_fermi_level_percent": {"Rh 4d": 53, "Ta 5d": 26, "Ga 4p": 11, "Ga 4s": 5, "the rest": 4}, "states_at_the_fermi_level_per_eV_per_atom_of_its_element": {"Ta 5d": 0.86, "Rh 4d": 0.35, "Ga 4s": 0.041, "Ga 4p": 0.091}}, "structure": {"cell": {"a": 2.94, "c": 16.09}, "sites": [["Ta", "1a", 0, 0, 0], ["Rh", "1d", 0.5, 0.5, 0.5], ["Rh", "2h", 0.5, 0.5, 0.118], ["Rh", "2h", 0.5, 0.5, 0.3106], ["Ga", "2g", 0, 0, 0.2113], ["Ga", "2g", 0, 0, 0.4043]], "relaxed_in": "r²SCAN", "starting_structure": "a calculated one from the Alexandria database"}, "ground_state": {"method": "r²SCAN", "program": "our DFT code", "energy_above_hull_meV_per_atom": 16, "magnetic_order": "none"}, "notes_on_the_results": {"notes": ["Within 1.5 eV of the Fermi level the density of states, per eV and atom and averaged over about 0.1 eV, is highest (0.74) at the lower end of that range. Within 1.5 eV of the Fermi level it is lowest (0.27) at −0.20 eV."]}, "run_times": {"this_property": ["Our DFT code, r²SCAN single point with density of states (10 atoms, 432 k-points, 1,936-point k-mesh for the density of states): 17 s on 16 vCPUs (AMD EPYC)."]}}